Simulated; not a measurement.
{"formula": "AgCu2O4", "space_group": "I4_1/a", "property": "relaxed structure and formation energy", "method": {"name": "r²SCAN", "program": "dft", "known_error": "On oxides and halides in our tests, it missed measured formation enthalpies by 0.07 eV per atom and volumes by 1% on average. Its competing phases and elements may have used any of our builds. Put on one zero, their energies agreed within 0.13 meV per atom in nine of ten, but about one magnetic run in fifty ended in another state."}, "notes": ["A learned potential took the relaxation's first steps, and DFT finished it. No distortion of lower symmetry was looked for, except any that an order of spins or orbitals brings, so the crystal may be unstable against one.", "The hull is built from a list of measured and predicted phases of these elements, in the same method. Most of those were relaxed by a learned potential and then loosely by DFT, which in a few left the potential's cell as it was.", "In our tests the cohesive energies of 22 transition metals missed by 0.4 eV per atom on average, and a compound carries its elements' errors in proportion.", "The states at the Fermi level are averaged over about 0.1 eV.", "The formation energy is relative to fcc Ag, fcc Cu and O₂ molecules.", "r²SCAN binds monovalent Cu in oxides too weakly against divalent Cu and the metal, by about 0.1 eV for each Cu atom in our test against measurement. So it makes Cu₂O unstable against CuO and Cu, though the real one is stable."], "caution": "Some of these results are doubtful; see the notes after them.", "structure": {"origin_choice": 2, "cell": {"a": 5.465, "c": 10.087}, "sites": [["Ag", "4a", 0, 0.25, 0.125], ["Cu", "8d", 0, 0, 0.5], ["O", "16f", 0.1911, 0.0265, 0.3508]], "relaxed_in": "r²SCAN", "before_relaxation": {"source": "a calculated one from the Alexandria database", "space_group": "I4_1/a", "origin_choice": 2, "cell": {"a": 5.564, "c": 10.141}, "sites": [["Ag", "4a", 0, 0.25, 0.125], ["Cu", "8d", 0, 0, 0.5], ["O", "16f", 0.1851, 0.0284, 0.3476]]}}, "values": {"formation_energy_eV_per_atom": -0.458, "energy_above_hull_meV_per_atom": 59, "cohesive_energy_eV_per_atom": 3.6, "band_gap_eV": 0.0, "states_at_fermi_level_per_eV_per_atom": 0.44, "unenhanced_sommerfeld_coefficient_mJ_per_K2_per_mol_of_atoms": 1.03, "density_g_per_cm3": 6.59, "volume_Å3_per_atom": 10.76, "magnetic_order": "none", "dimensions_of_bonding": 3, "is_polar": false, "nearest_neighbours_Å": {"Cu–O": 1.84, "Ag–O": 2.1}, "neighbours": {"Ag": "8 O (4 at 2.10 and 4 at 2.79 Å)", "Cu": "4 O (2 at 1.84 and 2 at 1.85 Å) and 2 Cu at 2.73 Å [CuO₄ square]", "O": "2 Cu at 1.84 and 1.85 Å (119° apart) and 2 Ag at 2.10 and 2.79 Å"}, "shortest_distances_of_other_pairs_Å": {"Ag–Cu": 3.3, "Ag–Ag": 3.72}, "lowest_mixture_of_other_formulas": [{"formula": "AgCuO2", "space_group": "P6_3/mmc", "share_of_atoms": 0.571, "formation_energy_eV_per_atom": -0.511}, {"formula": "Cu3O4", "space_group": "P2_1/c", "share_of_atoms": 0.333, "formation_energy_eV_per_atom": -0.668, "structure_is_by_analogy": true}, {"formula": "O2", "space_group": "C2/m", "share_of_atoms": 0.095, "formation_energy_eV_per_atom": -0.028, "structure_is_from": "the Materials Project"}], "energy_above_that_mixture_meV_per_atom": 59}, "notes_on_the_results": {"notes": ["Through its 8 O, Ag shares edges with 4 Ag and 4 Cu, and corners with 8 Cu. Through its 4 O, Cu shares edges with 2 Ag, and corners with 4 Ag and 4 Cu (Cu–O–Cu 119°).", "The AgCuO₂ in the mixture lies 28 meV per atom below a measured form, which is in space group C2/m (COD 1509290).", "Another structure of this formula, one from the Materials Project in space group P-1, lies 16 meV per atom above the crystal.", "No lower state came from starting with parallel or opposed spins.", "By the formula's charges, there are holes on its Cu, its Ag or its anions, which r²SCAN may spread too far. So the real crystal may have moments or a gap, as most other salts with such holes do in our calculations."]}, "run_times": {"relaxation_and_ground_state": ["The learned potential PET-MAD, first guess at the structure, which DFT may not use (14 atoms): 14 s on 4 vCPUs (AMD EPYC).", "r²SCAN single point, 8 runs (14 atoms): from 9 s (6×6×6 k-mesh, light settings) to 56 s (6×6×6 k-mesh, spin-polarised, light settings) on 4 vCPUs (AMD EPYC), summing to 3.8 min.", "r²SCAN single point, 9 runs: from 9 s (14 atoms, 600 k-points) to 42 s (28 atoms, 108 k-points, spin-polarised, light settings) on 16 vCPUs (AMD EPYC), summing to 4.1 min.", "r²SCAN relaxation (14 atoms, 245 k-points, 6 steps): 12 s on 16 vCPUs (AMD EPYC).", "r²SCAN single point with band energies (14 atoms, 300 k-points, bands at 242 k-points): 18 s on 16 vCPUs (AMD EPYC).", "Together these used 89 vCPU-minutes."]}}